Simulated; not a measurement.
{"formula": "SrSnSiS4", "space_group": "P2_1/m", "property": "surface energy and band edges", "of": {"face": "(1 0 -1)", "termination": "Sr, with S at 0.18 Å beneath it as cut"}, "method": {"name": "r²SCAN on a slab, with HSE06 for the band edges that are marked so", "program": "dft", "known_error": "In our tests on ten faces, ionisation energies were on average 0.4 eV off in HSE06 and 0.8 in r²SCAN, and up to 1.1 and 1.7 too low (MgO), and seven faces' affinities 0.3 and 0.4 eV off on average, and up to 0.9 and 1.2; the surface energy is untested."}, "notes": ["The band edges are the crystal's own, and leave out the face's states in the gap.", "The slab is bare and stoichiometric. A learned potential (PET-OMat) chose its cut and starting positions, from which r²SCAN relaxed it, with its middle held. A reconstruction may have been missed.", "The values leave out spin–orbit coupling.", "The remaining notes are on the crystal's structure and ground state.", "The gap in r²SCAN is typically 20 to 30% too narrow, by our tests."], "caution": "Some of these results are doubtful; see the notes after them.", "structure": {"cell": {"a": 6.546, "b": 6.534, "c": 8.404, "beta": 107.64}, "sites": [["Sr", "2e", 0.2242, 0.25, 0.0427], ["Sn", "2e", 0.2343, 0.25, 0.5496], ["Si", "2e", 0.7807, 0.25, 0.2152], ["S", "2e", 0.5725, 0.25, 0.3601], ["S", "2e", 0.6455, 0.25, 0.9542], ["S", "4f", -0.0033, -0.0004, 0.7177]], "relaxed_in": "r²SCAN", "starting_structure": "a calculated one from the Alexandria database", "slab": {"atoms": 42, "thickness_A": 17.6, "surface_cell": {"a": 6.53, "b": 8.95, "gamma": 90.0}}}, "values": {"surface_energy_J_per_m2": null, "ionisation_energy_eV": 5.15, "electron_affinity_eV": 2.84, "ionisation_energy_hse06_eV": 5.44, "electron_affinity_hse06_eV": 2.69, "gap_at_face_eV": 2.16, "empty_surface_states_below_conduction_bottom_eV": 0.15, "tensile_surface_stress_averaged_over_directions_N_per_m": 0.0, "outer_atoms_move_out_from_slab_middle_A": {"Sr": -0.3}}, "ground_state": {"method": "r²SCAN", "program": "dft", "energy_above_hull_meV_per_atom": 44, "magnetic_order": "none"}, "notes_on_the_results": {"notes": ["Relaxed in a learned potential, the crystal would itself distort in this face's cell. That may have lowered the surface energy by up to 0.11 J/m², so it isn't given as a value. The slab's free planes may have distorted too, so its other values are less sure.", "The cut breaks 6.8 Sr–S (3.25 Å) and 3.4 Sn–S (3.09 Å) bonds per nm², besides 3.4 Sr–S (3.63 Å) contacts, for the two new faces together."]}, "run_times": {"this_property": ["The learned potential PET-OMat, first guess at the structure, which DFT may not use (14 atoms): 10 s on 4 vCPUs (AMD EPYC).", "The learned potential PET-OMat, screening and relaxations of candidate slabs, 3 runs (at most 128 atoms): from 59 s (1 face) to 5.0 min (14 faces) on 16 vCPUs (AMD EPYC), summing to 7.4 min.", "r²SCAN relaxation in a fixed cell, 8 runs (cell with vacuum): from 16 s (28 atoms, 6 k-points, 4 steps) to 39 s (42 atoms, 6 k-points, 9 steps) on 16 vCPUs, summing to 3.5 min.", "r²SCAN single point, 9 runs (cell with vacuum): from 8 s (42 atoms, 4 k-points) to 51 s (42 atoms, 16 k-points) on 16 vCPUs, summing to 4.0 min.", "r²SCAN single point, 6 runs: from 18 s (14 atoms, 48 k-points) to 41 s (28 atoms, 4 k-points, cell with vacuum) on 4 vCPUs (Intel Xeon), summing to 2.6 min.", "r²SCAN single point with band energies, 4 runs (cell with vacuum): from 23 s (42 atoms, 12 k-points, bands at 16 k-points) to 47 s (56 atoms, 8 k-points, bands at 17 k-points) on 16 vCPUs (AMD EPYC), summing to 2.2 min.", "r²SCAN single point with band energies, 2 runs (14 atoms, bands at 1 k-point): 12 s (30 k-points) and 12 s (24 k-points) on 4 vCPUs (Intel Xeon).", "HSE06 single point with band energies (14 atoms, 30 k-points, bands at 5 k-points): 16 s on 16 vCPUs (AMD EPYC).", "HSE06 single point, 4 runs (4 k-points, cell with vacuum): from 17 s (28 atoms) to 48 s (42 atoms) on 16 vCPUs, summing to 1.9 min.", "Together these used 5.3 vCPU-hours.", "These runs were for 4 cuts of its faces together."]}}